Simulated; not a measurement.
{"formula": "Zn3As2O6", "space_group": "P2_1/c", "property": "spin–orbit splittings at the band edges", "method": {"name": "r²SCAN with spin–orbit coupling", "program": "dft", "known_error": "In our tests on 11 semiconductors with no atom heavier than tellurium, r²SCAN's split-off energies were typically 5% under the measured ones (in Carrier and Wei, arXiv:cond-mat/0403409), while its gaps are usually too narrow, and its spin splittings have had only one test against measurement (Sakano et al., arXiv:1205.3005)."}, "notes": ["The bands, and so the gap, were made self-consistent with spin–orbit coupling, with no atom moved.", "The crystal has an inversion, which with time reversal keeps every level twofold, so no band's spins are split.", "The remaining notes are on the crystal's structure and ground state.", "The gap in r²SCAN is typically 20 to 30% too narrow, by our tests."], "structure": {"cell": {"a": 8.292, "b": 5.185, "c": 15.912, "beta": 97.62}, "sites": [["Zn", "4e", 0.0116, 0.0388, 0.3107], ["Zn", "4e", 0.1098, 0.1182, 0.0683], ["Zn", "4e", 0.3694, 0.1368, 0.241], ["As", "4e", 0.2407, 0.5301, 0.37], ["As", "4e", 0.3314, 0.6236, 0.1077], ["O", "4e", 0.0852, 0.6797, 0.2983], ["O", "4e", 0.1136, 0.0179, 0.9494], ["O", "4e", 0.1377, 0.0263, 0.6064], ["O", "4e", 0.2213, 0.2163, 0.3241], ["O", "4e", 0.2751, 0.5687, 0.6449], ["O", "4e", 0.4254, 0.4921, 0.2054]], "relaxed_in": "r²SCAN", "starting_structure": "a measured one from the Crystallography Open Database"}, "values": {"r²SCAN_gap_without_the_coupling_eV": 4.17, "r²SCAN_gap_with_the_coupling_eV": 4.17, "valence_top_at": "Γ", "conduction_bottom_at": "Γ", "valence_spin_splitting_meV": 0, "valence_spin_splitting_coefficient_α_eV_Å": 0, "conduction_spin_splitting_meV": 0, "conduction_spin_splitting_coefficient_α_eV_Å": 0}, "ground_state": {"method": "r²SCAN", "program": "dft", "energy_above_hull_meV_per_atom": 0, "magnetic_order": "none"}, "notes_on_the_results": {"notes": ["Without the coupling, neither edge is a threefold level that lies clear of the other bands, so no split-off energy is given."]}, "run_times": {"this_property": ["r²SCAN+SOC single point with band energies (44 atoms, 18 k-points, with a search for the band edges over many further k-points): 53 s on 16 vCPUs (AMD EPYC)."]}}